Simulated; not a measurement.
{"formula": "CdS", "space_group": "P6_3mc", "property": "point defect", "of": {"defect": "Y on Cd's site", "site": ["Cd", "2b", "1/3", "2/3", 0.1665]}, "method": {"name": "HSE06 supercell at one k-point, with the atoms held where r²SCAN+rVV10 left them after a search in PBEsol, and corrected for its size", "program": "VASP 6.6.1, with our DFT code for the band gap and the permittivities, and pydefect 0.10.1 for the correction"}, "notes": ["Charges from +1 to −1 were calculated, in a supercell of 84 atoms whose images lie 11.0 Å apart. There, at one mean-value k-point, away from Γ, VASP relaxed 13 defect structures with PBEsol, and then, with r²SCAN+rVV10, the best at each charge that the defect held. A relaxation stops, often at its first step in the second functional, once it is predicted to gain under 4 meV more in the first or 8 meV in the second, and that gain is counted. One that runs out of steps may have up to 50 meV left. The size correction (after Kumagai and Oba) uses a static permittivity of 8.8 to 8.9 by axis. Of three sites it is on the one that is lowest at a charge of +1, by 0.02 and 0.04 eV in PBEsol. Its other charges were started only there, and on another site its levels may differ.", "Only the nearest neighbours are listed, so longer bonds may be left out.", "A shallow level's depth isn't the hybrid's own, since the model takes its mass and permittivity from the study in r²SCAN.", "The remaining notes are on the crystal's structure and ground state.", "A crystal with this formula and space group has been made, but this one began from another, predicted structure, and needn't have the same arrangement of atoms.", "The gap in r²SCAN+rVV10 is typically 20 to 30% too narrow, by our tests."], "structure": {"cell": {"a": 4.139, "c": 20.245}, "sites": [["Cd", "2a", 0, 0, 0], ["Cd", "2b", "1/3", "2/3", 0.1665], ["Cd", "2b", "1/3", "2/3", 0.8332], ["S", "2a", 0, 0, 0.1252], ["S", "2b", "1/3", "2/3", 0.2917], ["S", "2b", "1/3", "2/3", 0.9584]], "relaxed_in": "r²SCAN+rVV10", "starting_structure": "a calculated one from the Alexandria database"}, "values": {"host_band_gap_eV": 2.17, "stable_charges": [1, 0], "transition_levels": [{"charges": "+1/0", "above_valence_band_eV": 2.14, "below_conduction_band_eV": 0.03, "kind": "shallow donor"}]}, "ground_state": {"method": "r²SCAN+rVV10", "program": "our DFT code", "energy_above_hull_meV_per_atom": 0, "magnetic_order": "none"}, "notes_on_the_results": {"notes": ["VASP then ran HSE06 on two of the defect's structures and on the perfect cell, with the atoms held. Those are the states that were stable in r²SCAN or might become so, and the hybrid hasn't tested any other charge. The valence-band top is the perfect cell's highest level, moved by r²SCAN's step from its k-point to the true top, and the gap of 2.2 eV is HSE06's by our DFT code.", "As the Fermi level rises through the gap, the defect's charge goes from +1 to 0. (+1/0) is shallow: no deeper state of its electron was found, and a hydrogen-like model with a calculated band mass of 0.16 free-electron masses binds it by roughly 0.028 eV. No negative state was found to be stable in the gap.", "Counting from the valence-band top, the study from r²SCAN+rVV10's energies, in the same gap, has (+1/0) shallow, about 0.028 eV from the conduction-band bottom by a hydrogen-like model.", "At a charge of +1, it has 4 S at 2.60 Å, where Cd had 4 S at 2.53 Å.", "At a charge of −1 the extra electrons spread widely from each of the search's usual starting structures that settled in PBEsol, whose conduction band lies too low. So four distorted starting structures were relaxed again at a k-point where that band lies 0.60 eV higher. The lowest structure that kept those electrons localised was relaxed in r²SCAN+rVV10 at the usual k-point, and kept them there too."], "on_the_method": {"known_error": "Twenty donors' levels were 0.13 eV from measured ones on average, but the eight deeper than 0.1 eV were 0.3 off and the worst 1.2."}}, "run_times": {"this_property": ["Our DFT code, r²SCAN single point, 2 runs (12 atoms): 14 s (72 k-points) and 17 s (162 k-points) on 4 vCPUs (Intel Xeon).", "Our DFT code, r²SCAN single point with band energies, 2 runs (12 atoms, 72 k-points): 14 s (bands at 3 k-points) and 25 s (bands at 32 k-points) on 4 vCPUs (Intel Xeon).", "Our DFT code, HSE06 single point (12 atoms, 72 k-points): 48 s on 16 vCPUs (AMD EPYC).", "Our DFT code, r²SCAN single point with band energies (12 atoms, 98 k-points, bands at 4 k-points): 17 s on 4 vCPUs (AMD EPYC).", "Our DFT code, r²SCAN DFPT Γ-point phonons, permittivity and Born charges with their ground state (12 atoms, 98 k-points, 200-point k-mesh for the density and further k-points of its own for the field's response): 59 s on 16 vCPUs (AMD EPYC).", "pydefect, finite-size charge corrections, 14 runs: 2 to 3 s each on 4 vCPUs, summing to 37 s.", "Its runs, timed or not, include those on the perfect crystal, and the semilocal search for the defect's structures."]}}